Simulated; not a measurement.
{"formula": "Co4SnSb12", "space_group": "Im-3", "property": "electric field gradients and quadrupole couplings", "method": {"name": "r²SCAN", "program": "dft", "known_error": "In our tests on 74 crystals, 83 quadrupole couplings of various elements lay typically 10% from the measured ones, and within 25% four times in five, though small ones can be far off."}, "notes": ["The gradients are for atoms at rest. Vzz is the tensor's principal value of largest size. A coupling is the size of eQVzz/h, for the isotope's tabulated quadrupole moment Q (Stone, IAEA, INDC(NDS)-0833, 2021).", "Spin–orbit coupling is left out, which can move the gradients at and beside Sn and Sb. In our tests it moved some heavy elements' by next to nothing, and Bi's in Bi₂Se₃ by over half.", "The remaining notes are on the crystal's structure and ground state.", "r²SCAN puts the magnetic metals Cr, Fe and Co too low in energy beside many of their compounds, so one that has been made can seem unstable, most of all where that element is among its competing phases. r²SCAN puts grey tin, the reference for Sn, about 0.1 eV per atom too far below white tin, the metal (against the real difference in Mehl et al., arXiv:2010.07168). So a metal's formation energy can be about 0.1 eV too high for each Sn atom, as our fit to measured intermetallics also finds, with a wide scatter. That changes its energy above the hull only where elemental Sn is a competing phase."], "caution": "Some of these results are doubtful; see the notes after them.", "structure": {"cell": {"a": 9.137}, "sites": [["Co", "8c", 0.25, 0.25, 0.25], ["Sn", "2a", 0, 0, 0], ["Sb", "24g", 0, 0.1583, 0.3324]], "relaxed_in": "r²SCAN", "starting_structure": "a calculated one from the Materials Project"}, "values": {"sites": {"Co": {"Vzz_1e21_V_per_m2": -1.67, "asymmetry": 0.0, "isotope": "59Co", "quadrupole_coupling_size_MHz": 17.0, "highest_NQR_line_MHz": 3.64}, "Sn": {"Vzz_1e21_V_per_m2": 0.0}, "Sb": {"Vzz_1e21_V_per_m2": -17.9, "asymmetry": 0.69, "Vzz_axis": "along ⟨100⟩", "isotope": "121Sb", "quadrupole_coupling_size_MHz": 235, "highest_NQR_line_MHz": 65.5}}}, "ground_state": {"method": "r²SCAN", "program": "dft", "energy_above_hull_meV_per_atom": 86, "magnetic_order": "none"}, "notes_on_the_results": {"notes": ["By Löwdin's projections, Sb's p orbital along the axis of Vzz holds 1.21 electrons, and the two across it 1.04 each on average. These counts move charge from anions to cations, so they compare only between sites with like neighbours, and to about 0.03 electron. In our tests an imbalance of under 0.2 electron followed the gradient poorly.", "At Co, a coarser mesh of k-points may change the gradient by up to a quarter, or by 0.04 × 10²¹ V/m² where it is small."]}, "run_times": {"this_property": ["r²SCAN single point with electric field gradients (17 atoms, 8×8×8 k-mesh): 12 s on 16 vCPUs (AMD EPYC).", "r²SCAN single point with electric field gradients (17 atoms, 256 k-points): 28 s on 4 vCPUs (Intel Xeon).", "r²SCAN single point (17 atoms, 256 k-points): 38 s on 4 vCPUs (AMD EPYC).", "Together these used 7.6 vCPU-minutes."]}}